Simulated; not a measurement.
{"step": "H in the O vacancy + H on a nearby anion → the vacancy + H₂, in a cell of charge +2", "site": "a vacancy of O", "place": "0.5 Å into the amorphous InGaZnO₄ from interface 1, amorphous InGaZnO₄ under amorphous SiO₂", "stack": "amorphous SiO₂ on amorphous InGaZnO₄ (model 2)", "series": ["the reactions of one O vacancy (at O186, a vacancy of O) in a stack of amorphous SiO₂ on amorphous InGaZnO₄ (model 2), by the reagent", "the step H in the O vacancy + H on a nearby anion → the vacancy + H₂, in a cell of charge +2, at the O vacancy of amorphous SiO₂ in a stack of amorphous SiO₂ on amorphous InGaZnO₄ (model 2), by its depth at interface 1, amorphous InGaZnO₄ under amorphous SiO₂"], "model": "The clean cell has 245 atoms and is 11.0 × 11.0 Å in the plane. It repeats 14 Å of amorphous InGaZnO₄ and 13 Å of amorphous SiO₂, with no vacuum. The periodic stack has 14 Å of amorphous InGaZnO₄ and 13 Å of amorphous SiO₂, with two abrupt interfaces and no hydrogen. Both glasses were melted and quenched together, with walls to keep their cations from mixing, on the learned potential NEP89, and then annealed on the learned potential PET-MAD, while a restraint kept the layers from polarising along the normal. This one was chosen from 8 that r²SCAN relaxed, by their energies, gaps, built-in fields and odd coordinations. r²SCAN aged it by keeping whichever of 280 local disturbances lowered it, and relaxed its atoms and its period at a fixed area. It is one model of many possible local structures.", "method": "Plane-wave PAW DFT in our DFT code, with waves that fade out about a cutoff of 510 eV and end at 561, the one k-point (¼, ¼, ¼) and 0.01 eV of Gaussian smearing. A model of springs sketched routes for this step, with its possible partners and the sides from which they meet. A learned potential followed those, and proposed 4 routes. The meta-GGA r²SCAN took a single point at each one's top, and relaxed the ends of the lowest 2, with all atoms free in a fixed lattice. It ran a climbing-image nudged elastic band of five inner images on 1 of them. The screened hybrid HSE06 then relaxed that route's ends and band again. The values in the double range-separated hybrid HISS are single points on HSE06's structures. A charge's periodic images are removed by this study's own solution of Komsa and Pasquarello's model for layered dielectrics. A band edge is the bulk's in the same functional, lined up by the potential in its layer. Every functional's start, top and end were solved with a search for lower electronic states. This is one step at one site of one model, and another mechanism can be lower. The energies have no vibrations, tunnelling or temperature.", "known_errors": "Against 10 measured activation energies of H₂'s reaction with dangling bonds and of the H's loss, with zero-point terms, HSE06 was 0.35 eV off on average (16% of their size). That missed our marks, but beat predicting no change between like cases. The others' mean misses were: HISS 0.36 eV (17%), r²SCAN 0.39 eV (18%). At the Si and Ge of a channel, its barriers counted from H₂ in the gas were on average 0.33 eV too low (21%), and its energies to free an H atom 0.48 eV too high (18%). Some of the measured barriers count from H₂ dissolved in the oxide, which could move that first error by 0.1 eV (6%) either way. Those are all in Si, SiGe, SiC or SiO₂, and no other material's, passivant's or step's energy was checked. In 162 cases drawn at random, a wider search from another seed found a top over 0.1 eV lower in r²SCAN for 11, by up to 1.05 eV (65% of its barrier). In 124 cases, VASP's r²SCAN barrier on the same structures differed by 0.01 eV on average (0.9%).", "notes": ["In HSE06 the program warned that an end may lie above its minimum, which would make the barrier from it too low.", "In r²SCAN another route's start, with the reactants placed otherwise, lies 0.67 eV under this one's, so the barrier from there is that much higher.", "The two paths differ in whether In34–O192, In36–O87 and In36–O192 change, so some of the functionals' spread may come from that."], "conventions": "The reaction energy is the end's less the start's. Each is this route's own local minimum, with the reactants or the products side by side, and their lowest form can lie well under it. Atoms keep their numbers in the clean stack, but for added ones and the site's own H, which follow those, and z runs across the layers. Each near atom is given in one periodic image, so a bond may cross the cell's edge. An IAO charge is an atom's charge in our DFT code's intrinsic atomic orbitals. This thin cell's gap is wider than the bulk's, so it can hold a carrier on atoms that it would leave in a thick layer.", "bonds_in_HSE06": {"broken": ["In24–O212", "Zn56–O233", "O79–H247", "Si157–H246"], "formed": ["In24–O79", "Zn56–O77", "O134–Si157", "H246–H247"]}, "barrier_eV": {"HSE06": 1.06, "HISS": 1.02, "r²SCAN": 0.96}, "reverse_barrier_eV": {"HSE06": 0.77, "HISS": 0.88, "r²SCAN": 0.8}, "reaction_energy_eV": {"HSE06": 0.3, "HISS": 0.14, "r²SCAN": 0.16}, "agreement_of_the_functionals": {"spread_of_the_barrier": "0.10 eV, or 9% of HSE06's barrier", "all_give_the_reaction_energy_one_sign": true}, "paths": {"HSE06": {"distance_along_it_angstrom": [0.0, 1.19, 2.36, 3.59, 4.76, 5.93, 7.13], "uncorrected_energy_eV": [0.0, -0.02, 0.16, 1.07, 0.7, 0.48, 0.23], "lengths_angstrom": {"In24–O79": [3.0, 3.04, 3.05, 2.98, 2.26, 2.22, 2.22], "In24–O212": [2.33, 2.29, 2.32, 2.42, 3.09, 3.21, 3.2], "In33–H246": [3.21, 3.3, 3.34, 3.31, 3.21, 3.27, 3.12], "Zn44–H246": [3.25, 3.14, 3.37, 3.42, 3.12, 2.98, 2.71], "Zn56–O77": [2.91, 2.14, 2.15, 2.11, 2.1, 2.13, 2.12], "Zn56–O233": [2.16, 3.25, 3.26, 3.34, 3.45, 3.43, 3.5], "O79–H247": [1.05, 1.03, 0.98, 1.57, 2.38, 2.65, 3.11], "O134–Si157": [3.5, 3.49, 3.46, 3.17, 2.85, 2.08, 1.81], "Si157–H246": [1.48, 1.49, 1.49, 1.76, 2.32, 2.93, 3.52], "H246–H247": [2.46, 2.54, 1.9, 0.83, 0.75, 0.75, 0.75]}}, "r²SCAN": {"distance_along_it_angstrom": [0.0, 1.24, 2.58, 3.97, 6.03, 6.82, 7.82], "uncorrected_energy_eV": [0.0, 0.14, 0.94, 0.59, 0.16, 0.18, 0.15], "lengths_angstrom": {"In24–O79": [2.87, 2.86, 2.45, 2.23, 2.22, 2.22, 2.22], "In24–O212": [2.31, 2.33, 3.06, 3.2, 3.24, 3.23, 3.23], "In33–H246": [2.98, 3.2, 3.24, 3.07, 2.99, 3.41, 3.06], "In34–O192": [2.43, 2.68, 2.72, 2.8, 3.02, 3.02, 3.03], "In36–O87": [2.47, 2.58, 2.61, 2.77, 3.1, 3.09, 3.1], "In36–O192": [2.71, 2.41, 2.32, 2.21, 2.12, 2.12, 2.12], "Zn44–H246": [3.27, 3.49, 3.67, 3.13, 2.71, 2.91, 2.7], "Zn56–O77": [2.79, 2.19, 2.15, 2.12, 2.13, 2.13, 2.13], "Zn56–O233": [2.14, 3.03, 3.23, 3.38, 3.43, 3.44, 3.44], "O79–H247": [1.04, 0.99, 1.5, 2.45, 2.81, 2.75, 3.07], "O134–Si157": [3.67, 3.53, 3.27, 2.83, 1.82, 1.82, 1.82], "Si157–H246": [1.48, 1.49, 1.72, 2.45, 3.5, 3.1, 3.54], "H246–H247": [2.27, 1.95, 0.86, 0.75, 0.75, 0.74, 0.75]}}}, "hydrogen's_vibrations_in_r²SCAN": {"moving_atoms_with_all_others_held": ["H246", "H247"], "harmonic_modes_per_cm": {"start": [840, 888, 1097, 1288, 2139, 2158], "top": [192, 503, 818, 966, 1386, 2638], "end": [151, 222, 246, 302, 351, 4327]}, "note": "The top's unstable mode needs atoms that are held here, so it isn't among these, and the top's zero-point term keeps a mode too many.", "zero_point_energy_to_add_eV": {"barrier": {"H": -0.118, "D": -0.084}, "reverse_barrier": {"H": 0.056, "D": 0.04}, "reaction_energy": {"H": -0.174, "D": -0.123}}}, "rates": {"about": "Estimates as (kT/h) exp(−barrier/kT), with any zero-point term above, and with no entropy or tunnelling. They are for atoms that already lie as at that end, so the supply of a reactant isn't in them. A barrier under 0.15 eV has none, nor has a path with no top between its ends, or an end that is held or that lies over a dip. The isotope ratio is from the harmonic partition functions of the modes above. An error of 0.1 eV is a factor of 18 at 125 °C, and of 6 at 400 °C.", "forward at 125 °C": {"log10_per_second": {"HSE06": 1.0, "HISS": 1.5, "r²SCAN": 2.3}, "spread_in_decades": 1.3, "rate_over_that_with_D_for_every_moving_H": 2.0}, "forward at 400 °C": {"log10_per_second": {"HSE06": 6.1, "HISS": 6.4, "r²SCAN": 6.8}, "spread_in_decades": 0.7, "rate_over_that_with_D_for_every_moving_H": 1.3}, "reverse at 125 °C": {"log10_per_second": {"HSE06": 2.5, "HISS": 1.1, "r²SCAN": 2.1}, "spread_in_decades": 1.4, "rate_over_that_with_D_for_every_moving_H": 1.1}, "reverse at 400 °C": {"log10_per_second": {"HSE06": 7.0, "HISS": 6.1, "r²SCAN": 6.7}, "spread_in_decades": 0.9, "rate_over_that_with_D_for_every_moving_H": 1.2}}, "electrons_in_HSE06": {"gap of amorphous InGaZnO₄, eV": 2.62, "start": {"iao_charges": {"H246": -0.23, "H247": 0.38, "Si157": 1.56, "Zn44": 1.53, "In33": 1.3, "O79": -0.8}}, "top": {"iao_charges": {"H246": -0.12, "H247": 0.21, "Si157": 1.77, "Zn44": 1.53, "In33": 1.28, "O79": -0.87}}, "end": {"iao_charges": {"H246": -0.02, "H247": 0.03, "Si157": 1.8, "Zn44": 1.53, "In33": 1.29, "O79": -0.87}}}, "ends_in_HSE06": {"start": [{"atom": "H246", "bonds_angstrom": {"Si157": 1.483}}, {"atom": "H247", "bonds_angstrom": {"O79": 1.049}}, {"atom": "Si157", "bonds_angstrom": {"H246": 1.483, "O177": 1.617, "O204": 1.636, "O233": 1.639}, "bond_angles_degrees": [104.4, 105.1, 108.3, 110.0, 112.7, 115.9]}, {"atom": "Zn44", "bonds_angstrom": {"O224": 1.839, "O106": 1.857, "O126": 2.052, "O234": 2.176}, "bond_angles_degrees": [85.7, 89.3, 94.1, 95.4, 114.5, 156.1]}, {"atom": "In33", "bonds_angstrom": {"O106": 2.029, "O78": 2.069, "O122": 2.116, "O241": 2.172, "O79": 2.229}}, {"atom": "O79", "bonds_angstrom": {"H247": 1.049, "Si174": 1.672, "In33": 2.229}, "bond_angles_degrees": [118.1, 118.2, 123.7]}], "end": [{"atom": "H246", "bonds_angstrom": {"H247": 0.748}}, {"atom": "H247", "bonds_angstrom": {"H246": 0.748}}, {"atom": "Si157", "bonds_angstrom": {"O233": 1.595, "O204": 1.611, "O177": 1.629, "O134": 1.809}, "bond_angles_degrees": [94.8, 101.2, 105.3, 106.9, 122.8, 127.8]}, {"atom": "Zn44", "bonds_angstrom": {"O224": 1.839, "O106": 1.852, "O126": 2.053, "O234": 2.135}, "bond_angles_degrees": [87.4, 92.0, 96.8, 98.4, 106.5, 159.9]}, {"atom": "In33", "bonds_angstrom": {"O106": 2.032, "O78": 2.057, "O79": 2.083, "O122": 2.146, "O241": 2.207}}, {"atom": "O79", "bonds_angstrom": {"Si174": 1.629, "In33": 2.083, "In24": 2.225}, "bond_angles_degrees": [105.8, 123.4, 130.5]}]}, "near_atoms_in_HSE06_angstrom": {"start": {"H247": [0.68, 1.33, -0.61], "H246": [-0.29, -0.84, 0.03], "O79": [-0.26, 1.62, -0.26], "Si157": [0.84, -1.57, 0.67], "Si174": [-0.35, 2.32, 1.26], "O204": [1.54, -0.62, 1.8], "O210": [-0.06, 1.29, 2.43], "In33": [-2.03, 1.32, -1.58], "O233": [1.85, -1.92, -0.58], "O76": [1.96, 1.17, -1.38], "O177": [0.16, -2.83, 1.41], "Si164": [0.95, 0.2, 3.08], "O241": [-3.35, 0.89, 0.09], "O106": [-2.38, -0.41, -2.58], "O243": [-1.91, 2.74, 1.31], "Zn56": [2.02, -0.57, -2.25], "O122": [-0.66, 2.04, -3.02], "O205": [0.67, 3.54, 1.3], "Zn44": [-2.65, -2.08, -1.82], "In24": [1.33, 2.95, -2.43], "O224": [-2.34, -3.48, -0.67], "Zn58": [3.74, 1.93, -0.91], "O234": [-1.35, -3.15, -3.2], "O77": [1.76, 1.66, -4.09], "O99": [2.69, 3.8, -0.9], "O78": [-3.4, 2.6, -2.44], "In36": [3.59, -3.26, -0.39], "O134": [4.07, -2.65, 1.47], "In29": [-0.94, -4.77, -1.82], "Ga19": [-3.03, -0.63, -4.36], "O126": [-4.32, -2.31, -2.99], "O87": [2.21, -5.34, 0.94], "O212": [2.69, 4.14, -3.9], "In32": [-3.35, -3.96, -3.95]}, "top, those over 0.1 Å from the start": {"H247": [0.0, 0.0, 0.0], "H246": [-0.06, -0.83, -0.01], "O79": [-0.41, 1.49, -0.25], "Si157": [1.13, -1.72, 0.94], "Si174": [-0.39, 2.31, 1.17], "O204": [1.68, -0.62, 1.95], "O210": [0.07, 1.35, 2.36], "O233": [1.92, -2.2, -0.31], "O76": [2.25, 1.18, -1.5], "O177": [0.02, -2.65, 1.58], "O243": [-1.92, 2.76, 1.44], "Zn56": [2.31, -0.09, -2.87], "O205": [0.55, 3.61, 1.09], "In24": [1.29, 2.86, -2.28], "Zn58": [3.87, 1.96, -0.88], "O77": [1.8, 1.55, -4.09], "In36": [3.71, -3.33, -0.37], "O87": [2.26, -5.37, 1.02]}, "end, those over 0.1 Å from the start": {"H247": [-0.22, -1.07, -0.39], "H246": [-0.87, -1.11, -0.02], "O79": [-0.4, 2.03, -0.51], "Si157": [2.12, -2.26, 1.43], "Si174": [-0.22, 2.2, 1.1], "O204": [2.15, -0.92, 2.32], "O210": [0.42, 0.91, 1.79], "O233": [2.12, -2.23, -0.17], "O76": [2.27, 1.15, -1.44], "O177": [0.78, -3.05, 1.89], "Si164": [1.05, 0.07, 3.01], "O241": [-3.22, 0.84, 0.17], "O243": [-1.71, 2.47, 1.68], "Zn56": [2.36, -0.05, -2.89], "O122": [-0.68, 2.01, -3.15], "O205": [0.75, 3.45, 1.33], "Zn44": [-2.55, -2.1, -1.9], "In24": [1.08, 2.77, -2.0], "Zn58": [3.86, 1.98, -0.86], "O234": [-1.25, -3.17, -3.21], "In36": [3.79, -3.35, -0.63], "O134": [3.84, -2.82, 1.57], "In29": [-0.84, -4.78, -1.79], "Ga19": [-2.96, -0.59, -4.43], "O126": [-4.29, -2.44, -2.95], "O87": [2.25, -5.44, 1.11], "O212": [2.9, 4.25, -4.17]}}, "run_times": ["r²SCAN relaxation in our DFT code (245 atoms): 64 s on 16 vCPUs (AMD EPYC).", "r²SCAN single point with a search for lower states in our DFT code, 4 runs (245 to 246 atoms): 119 to 174 s each on 16 vCPUs (AMD EPYC).", "sketches of the reaction's routes from a model of springs: 3 s on 2 vCPUs (AMD EPYC).", "searches for saddles and their ends with a learned potential, and not DFT (246 atoms): 40 s on one shared H100.", "r²SCAN single point in our DFT code, 4 runs (246 atoms): 29 to 38 s each on 16 vCPUs (AMD EPYC).", "r²SCAN relaxation of a reaction's end in our DFT code, 4 runs (246 atoms): 107 to 146 s each on 16 vCPUs (AMD EPYC).", "r²SCAN elastic band in our DFT code (246 atoms): 1,681 s on 16 vCPUs (Intel Xeon).", "HSE06 relaxation in our DFT code (245 atoms): 499 s on 16 vCPUs (AMD EPYC).", "HSE06 single point with a search for lower states in our DFT code, 3 runs (245 to 246 atoms): 36 to 37 s each on one H200.", "HSE06 relaxation of a reaction's end in our DFT code, 2 runs (246 atoms): 24 s each on one H200.", "HSE06 elastic band in our DFT code (246 atoms): 142 s on one H200.", "HSE06 single point with a search for lower states in our DFT code (246 atoms): 38 s on one H100.", "HISS single point with a search for lower states in our DFT code, 4 runs (245 to 246 atoms): 51 to 61 s each on one H200.", "r²SCAN displacements of hydrogen in our DFT code, 3 runs (246 atoms): 266 to 567 s each on 16 vCPUs (AMD EPYC, Intel Xeon)."]}